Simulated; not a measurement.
{"formula": "Na2LaBiSe4", "space_group": "P2/m", "property": "orbital make-up of the electronic states", "method": {"name": "r²SCAN+rVV10, with Löwdin's projections of the states", "program": "our DFT code", "known_error": "In our tests on 61 crystals, our DFT code and VASP agreed within 0.05 eV on a centre and 1 point on a share nine times in ten, but another choice of orbitals often changes a share by 10 to 60% of itself, and typically moves a centre by 0.1 eV, or by 0.3 for an early metal's d and 0.7 for a metal's p."}, "notes": ["Our DFT code projects the states on free atoms' orbitals, made orthogonal by Löwdin's method, and our own script averages over energy, so counts and shares are approximate.", "A shell's centre is the mean energy of the middle 80% of its filled states, over all its element's atoms, and its marks are the means around their 10% and 90% points. Its count includes its share of the bonds, so a formally empty shell has one too.", "Energies are from the valence-band top, and states are counted down to −12 eV, or −17 for La 5d, Bi 6s, Bi 6p and Se 4p. A shell may have gaps between its marks, so its centre is a mean and needn't be a level. Weight in a distant band can pull a mark far out, and the centre too.", "The shares of the highest filled and the lowest empty state are means over any states that are degenerate with them. Those within 0.3 eV can differ, since a flatter band nearby can outweigh that state.", "The rest of the states lies in shells that aren't named, such as most elements' outer s, or in no orbital, as between the atoms. Most metals' empty p shells aren't projected on, so their neighbours' counts and shares take in part of that weight.", "The d shell of La is wide enough to take in part of the neighbours' states, so its weight in the filled states can be too high.", "The f shell of La is empty in the free atom, so its count is mixed in from other states, and its weight in the filled states depends much on the projection.", "r²SCAN puts the empty f levels of La too low, so their share of the lowest empty states can be too high.", "These states are calculated without spin–orbit coupling, which would split Bi 6p and Se 4p.", "The remaining notes are on the crystal's structure and ground state.", "Without spin–orbit coupling, the gap in r²SCAN+rVV10 of a compound of Pb, Bi or Po can be far wider than the real one, as it is in PbTe and Bi₂Te₃.", "With spin–orbit coupling a gap in r²SCAN+rVV10 is usually too narrow, so it needn't be nearer the real one than the gap without."], "structure": {"cell": {"a": 7.382, "b": 4.268, "c": 7.337, "beta": 109.63}, "sites": [["Na", "1a", 0, 0, 0], ["Na", "1e", 0.5, 0.5, 0], ["La", "1f", 0, 0.5, 0.5], ["Bi", "1g", 0.5, 0, 0.5], ["Se", "2m", 0.2526, 0, 0.743], ["Se", "2n", 0.2573, 0.5, 0.2573]], "relaxed_in": "r²SCAN+rVV10", "starting_structure": "a calculated one from the Alexandria database"}, "values": {"filled_shells": {"La 5d": {"electrons_per_atom": 1.8, "centre_eV": null, "lower_mark_eV": null, "upper_mark_eV": -0.9}, "La 4f": {"electrons_per_atom": 0.2, "centre_eV": -0.95, "lower_mark_eV": -3.8, "upper_mark_eV": -0.4}, "Bi 6s": {"electrons_per_atom": 2.0, "centre_eV": -9.86, "lower_mark_eV": -12.8, "upper_mark_eV": -3.2}, "Bi 6p": {"electrons_per_atom": 2.2, "centre_eV": null, "lower_mark_eV": null, "upper_mark_eV": -2.1}, "Se 4p": {"electrons_per_atom": 4.8, "centre_eV": -1.54, "lower_mark_eV": -3.2, "upper_mark_eV": -0.5}}, "shares_within_0.3_eV_of_the_valence_band_top_percent": {"Se 4p": 81, "Bi 6s": 11, "La 5d": 5, "La 4f": 1, "the rest": 2}, "shares_within_0.3_eV_of_the_conduction_band_bottom_percent": {"Bi 6p": 56, "Se 4p": 16, "La 4f": 4, "La 5d": 1, "the rest": 23}, "shares_of_the_highest_filled_state_percent": {"Se 4p": 85, "Bi 6s": 12, "La 4f": 2, "the rest": 1}, "shares_of_the_lowest_empty_state_percent": {"Bi 6p": 57, "Se 4p": 10, "La 4f": 4, "the rest": 28}}, "ground_state": {"method": "r²SCAN+rVV10", "program": "our DFT code", "energy_above_hull_meV_per_atom": 4, "magnetic_order": "none"}, "notes_on_the_results": {"notes": ["Part of La 5d lies far down, among the s bands, which pull its lower mark down to −11.3 eV, and can pull its centre too, which comes out at −2.78 eV, so neither is given as a value.", "Part of Bi 6p lies far down, among the s bands, which pull its lower mark down to −9.9 eV, and can pull its centre too, which comes out at −3.55 eV, so neither is given as a value."]}, "run_times": {"this_property": ["Our DFT code, r²SCAN+rVV10 single point with density of states (8 atoms, 96 k-points, 832-point k-mesh for the density of states): 19 s on 16 vCPUs (AMD EPYC)."]}}